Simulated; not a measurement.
{"formula": "MgPdSn", "space_group": "Pnma", "property": "optical response and colour of a metal", "method": {"name": "r²SCAN", "program": "dft", "known_error": "In our tests on 21 metals, its reflectance near 633 nm missed the measured one by 4 percentage points in the median, but by 19 to 28 in copper, TiN and AuAl₂, and in an earlier test by 38 in VN."}, "notes": ["The spectrum is that of independent particles, without local fields or spin–orbit coupling. The free electrons' damping isn't calculated, but taken as 0.1 eV. The transitions between bands are smeared by 0.1 eV, and their lifetimes, which would smooth peaks and dips, are left out.", "A reflectance is a flat surface's at normal incidence, and the colour is that of its mirror reflection in daylight. They and ε are means over polarisations. The film is free-standing and has that mean ε, and the sunlight is AM1.5G. The sphere is far smaller than the wavelength, and a value for a range is a mean over photon energy. The dip is the lowest clear local minimum from 390 to 750 nm, and its place is only rough.", "The lowest plasmon is taken as the first energy at which ε₁ rises through zero with an ε₂ under 2, or under 5 if that zero is sharp. The strongest peak of energy loss can lie far higher. Over 8 eV ε₁ often grazes zero, so the plasmon can be many eV wide, and another zero could have counted. Its energy hasn't been tested against measurement."], "structure": {"cell": {"a": 6.998, "b": 4.651, "c": 7.434}, "sites": [["Mg", "4c", 0.0248, 0.25, 0.2086], ["Pd", "4c", 0.347, 0.25, 0.958], ["Sn", "4c", 0.2247, 0.25, 0.616]], "relaxed_in": "r²SCAN", "starting_structure": "a calculated one from the Alexandria database"}, "values": {"unscreened_plasma_energy_of_free_electrons_eV": 4.86, "least_unscreened_plasma_energy_over_polarisations_eV": 3.94, "polarisation_of_plasmon_and_onset": "along b", "lowest_plasmon_eV": 13.27, "interband_onset_eV": null, "reflectance_percent": {"450 nm": 47, "550 nm": 58, "633 nm": 66, "650 nm": 67}, "permittivity_at_633_nm": {"ε1": -10, "ε2": 14}, "dip_in_reflectance": {"wavelength_nm": 480, "reflectance_percent": 46}, "interband_ε2": {"0.5 eV": 54, "0.75 eV": 55, "1 eV": 42, "1.25 eV": 34, "1.5 eV": 25, "2 eV": 13, "3 eV": 12, "5 eV": 5.5}, "plasmonic_quality_−ε1/ε2_at_633_nm": 0.71, "colour_CIELAB": {"L*": 81, "a*": 5, "b*": 11, "C*": 12}, "sunlight_absorbed_by_an_opaque_piece_percent": 35, "daylight_through_a_10_nm_film_percent": 35, "width_of_hyperbolic_range_eV": 0.0, "absorption_of_a_small_sphere_in_water_um2_per_um3": {"400 to 700 nm": 22, "700 to 1350 nm": 3.9}, "mean_interband_ε2_from_800_to_2500_nm": 42}, "ground_state": {"method": "r²SCAN", "program": "dft", "energy_above_hull_meV_per_atom": 88, "magnetic_order": "none"}, "notes_on_the_results": {"notes": ["The free electrons' plasma energy is 4.86 eV (3.9 along a, 6.0 along b and 4.4 along c). The plasmon is given for light polarised along b, where the crystal conducts best. That polarisation's ε₁ first rises through zero at 2.54 eV, but with an ε₂ of 10 that is too damped to count as a plasmon. The lowest zero that is sharp, or has little loss, is the plasmon at 13.27 eV.", "Up to 8 eV, the mean ε₂ of the transitions between bands has a local peak of 12 at 2.9 eV. For light polarised along b, the ε₂ of the transitions between bands is already over 1 at 0.3 eV, the lowest energy that is looked at, so no onset is given. A clear window, in which it stays under 1 just above the plasmon, is looked for only where the plasmon lies under 5 eV.", "At 633 nm, depending on the polarisation, it reflects 65% along a, 64% along b and 70% along c, a contrast of 7 points by the unrounded values.", "The absorption of a small sphere of it in water has no strong, clear peak between 0.5 and 5 eV, but rises to 96 μm² per μm³ by 5 eV. The sphere's plasmon needs ε₁ near −3.5 and a small ε₂.", "From 3.31 eV to 3.67 eV, ε₁ is negative for one polarisation and positive for another, and that is the widest of several such stretches. But to count as hyperbolic it has to be larger in size than ε₂ in both, and no such range is 0.05 eV wide. Within that stretch it comes nearest at 3.52 eV, where ε is −3.0 + 7.8i along a, −5.2 + 9.9i along b and 1.1 + 10i along c.", "The remaining notes are on the crystal's structure and ground state.", "The crystal lies 88 meV per atom above another structure of this formula, one from OQMD in space group F-43m."]}, "run_times": {"this_property": ["r²SCAN single point with independent-particle optics (12 atoms, 250 k-points, 177 bands, k·p interpolation between the k-points): 4.2 min on 4 vCPUs (Intel Xeon)."]}}